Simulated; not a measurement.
{"formula": "BaNiIrGa", "space_group": "R3m", "property": "optical response and colour of a metal", "method": {"name": "r²SCAN", "program": "dft", "known_error": "In our tests on 21 metals, its reflectance near 633 nm missed the measured one by 4 percentage points in the median, but by 19 to 28 in copper, TiN and AuAl₂, and in an earlier test by 38 in VN."}, "notes": ["The spectrum is that of independent particles, without local fields or spin–orbit coupling. The free electrons' damping isn't calculated, but taken as 0.1 eV. The transitions between bands are smeared by 0.1 eV, and their lifetimes, which would smooth peaks and dips, are left out.", "A reflectance is a flat surface's at normal incidence, and the colour is that of its mirror reflection in daylight. They and ε are means over polarisations. The film is free-standing and has that mean ε, and the sunlight is AM1.5G. The sphere is far smaller than the wavelength, and a value for a range is a mean over photon energy.", "The lowest plasmon is taken as the first energy at which ε₁ rises through zero with an ε₂ under 2, or under 5 if that zero is sharp. The strongest peak of energy loss can lie far higher. Over 8 eV ε₁ often grazes zero, so the plasmon can be many eV wide, and another zero could have counted. Its energy hasn't been tested against measurement."], "caution": "The crystal's structure or ground state is in some doubt; see the notes after the results.", "values": {"unscreened_plasma_energy_of_free_electrons_eV": 2.49, "least_unscreened_plasma_energy_over_polarisations_eV": 1.09, "polarisation_of_plasmon_and_onset": "across c", "lowest_plasmon_eV": 10.74, "interband_onset_eV": null, "reflectance_percent": {"450 nm": 44, "550 nm": 52, "633 nm": 56, "650 nm": 55}, "permittivity_at_633_nm": {"ε1": -3.1, "ε2": 14}, "interband_ε2": {"0.5 eV": 54, "0.75 eV": 47, "1 eV": 44, "1.25 eV": 22, "1.5 eV": 18, "2 eV": 14, "3 eV": 9.7, "5 eV": 3.1}, "plasmonic_quality_−ε1/ε2_at_633_nm": 0.21, "colour_CIELAB": {"L*": 78, "a*": 0, "b*": 8, "C*": 8}, "sunlight_absorbed_by_an_opaque_piece_percent": 44, "daylight_through_a_10_nm_film_percent": 34, "width_of_hyperbolic_range_eV": 0.0, "absorption_of_a_small_sphere_in_water_um2_per_um3": {"400 to 700 nm": 20, "700 to 1350 nm": 4.5}, "mean_interband_ε2_from_800_to_2500_nm": 37}, "structure": {"cell": {"a": 4.267, "c": 16.942}, "sites": [["Ba", "3a", 0, 0, 0], ["Ni", "3a", 0, 0, 0.1873], ["Ir", "3a", 0, 0, 0.499], ["Ga", "3a", 0, 0, 0.8106]], "relaxed_in": "r²SCAN", "starting_structure": "a calculated one from the Alexandria database"}, "ground_state": {"method": "r²SCAN", "program": "dft", "energy_above_hull_meV_per_atom": 66, "magnetic_order": "none"}, "notes_on_the_results": {"notes": ["The free electrons' plasma energy is 2.49 eV (3.0 across c and 1.1 along c). The plasmon is given for light polarised across c, where the crystal conducts best. That polarisation's ε₁ first rises through zero at 0.52 eV, but with an ε₂ of 84 that is too damped to count as a plasmon. The lowest zero that is sharp, or has little loss, is the plasmon at 10.74 eV. By axis, the lowest plasmons are: none under 8 eV (a zero at 0.52 eV is too damped) across c and 6.94 eV (a zero at 0.20 eV is too damped) along c.", "Up to 8 eV, the mean ε₂ of the transitions between bands has a local peak of 4.9 at 6.4 eV. For light polarised across c, the ε₂ of the transitions between bands is already over 1 at 0.3 eV, the lowest energy that is looked at, so no onset is given. A clear window, in which it stays under 1 just above the plasmon, is looked for only where the plasmon lies under 5 eV.", "At 633 nm, by axis, ε is −9.8 + 16i across c and 10 + 11i along c. Depending on the polarisation, it reflects 65% across c and 38% along c, a contrast of 26 points by the unrounded values.", "Between 0.5 and 5 eV, a small sphere of it in water absorbs with its most prominent peak at 4.72 eV, where its cross-section for each volume is 127 μm² per μm³ and ε is −2.7 + 2.9i for the polarisation that absorbs most. The sphere's plasmon needs ε₁ near −3.5 and a small ε₂.", "From 0.59 eV to 5.56 eV, ε₁ is negative for one polarisation and positive for another, and that is the widest of several such stretches. But to count as hyperbolic it has to be larger in size than ε₂ in both, and no such range is 0.05 eV wide. Within that stretch it comes nearest at 1.24 eV, where ε is −25 + 30i across c and 13 + 8.5i along c.", "The remaining notes are on the crystal's structure and ground state.", "Spin–orbit coupling takes the ground state's density of states at the Fermi level from 0.67 to 0.90 per eV per atom. So large a change may come from a sharp peak, and is then unreliable."]}, "run_times": {"this_property": ["r²SCAN single point with independent-particle optics (4 atoms, 700 k-points, 175-point k-mesh for the optics, 71 bands, k·p interpolation between the k-points): 43 s on 4 vCPUs (AMD EPYC)."]}}